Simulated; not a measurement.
{"formula": "La2AuIn3", "space_group": "Pmm2", "property": "magnetic ground state among collinear orders", "method": {"name": "r²SCAN", "program": "dft", "known_error": "On metals with no moment on V to Ni or in an f shell in our tests, it told rightly whether a magnet has a net moment or is an antiferromagnet in 4 of 7, gave moments to 7 of 18 that have no magnetic order, and made weak magnets' moments several times too large. Its competing phases and elements may have used any of our builds. Put on one zero, their energies agreed within 0.13 meV per atom in nine of ten, but about one magnetic run in fifty ended in another state."}, "notes": ["The moments are spins alone, and a site's is that within a sphere whose radius is about 0.4 of its atom's shortest bond.", "A label such as La1 counts that element's sites, in the structure's order.", "The values with spin–orbit coupling rest on a further run, with no atom moved and the spins started along c. All the others leave it out."], "caution": "Some of these results are doubtful; see the notes after them.", "values": {"magnetic_order": "ferromagnetic", "kind_of_order_is_decided_in_this_method": false, "net_moment_μB_per_formula_unit": 0.41, "magnetisation_T": 0.029, "site_moments_μB": {"La1": 0.07, "La2": 0.1}, "spin_polarisation_at_fermi_level_percent": -6, "with_spin_orbit": {"net_spin_moment_μB_per_formula_unit": 0.38}, "without_it_on_the_same_k_points": {"net_spin_moment_μB_per_formula_unit": 0.39}, "list_of_orders": [{"order": "parallel spins", "energy_meV_per_magnetic_atom": 0}, {"order": "no moments", "energy_meV_per_magnetic_atom": 3.7}]}, "structure": {"cell": {"a": 3.932, "b": 4.902, "c": 8.506}, "sites": [["La", "1a", 0, 0, 0], ["La", "1b", 0, 0.5, 0.4787], ["Au", "1c", 0.5, 0, 0.3192], ["In", "1c", 0.5, 0, 0.6472], ["In", "1d", 0.5, 0.5, 0.1603], ["In", "1d", 0.5, 0.5, 0.8218]], "relaxed_in": "r²SCAN", "starting_structure": "a calculated one from the Alexandria database"}, "ground_state": {"method": "r²SCAN", "program": "dft", "energy_above_hull_meV_per_atom": 25}, "notes_on_the_results": {"notes": ["By their coarse meshes of k-points, the list's energies can be several meV off.", "The polarisation is averaged over about 0.1 eV, and is negative since it favours the minority spin.", "The magnetic order is undecided, since a rougher run with opposed spins, which are slight within the atomic spheres, ended near or below parallel spins and wasn't followed up. The values are for the lowest of the other states. DFT often gives a metal weak moments that the real one lacks, so this one's may not be real.", "No state is clearly lower than this one, of those found from seven collinear starts. The list's distances and energies, per La, are from rougher runs with fewer k-points, on the structure relaxed from parallel spins. With the full k-points, and relaxed only where that promised a gain, the best other state lies 4.2 meV per La higher. One rougher run, whose opposed spins are slight within the atomic spheres, ended 2.4 meV per La above parallel spins, and isn't counted among the other states. So parallel spins may lead by less or not at all."]}}